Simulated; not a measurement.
{"material": "amorphous Ti₀.₇Be₀.₃O₁.₇ on Si", "family": "amorphous insulators on silicon, germanium and other cubic channels", "design": {"channel": "Si", "host": "Ti", "guest": "Be", "share": 0.3, "nitrogen": 0}, "what": "one periodic stack of amorphous Ti₀.₇Be₀.₃O₁.₇ and Si(001), with two interfaces", "formula": "Be14Ti32O94Si88", "method": "A stack is periodic, with two abrupt interfaces on Si(001), and has no native oxide, interlayer, hydrogen or fixed charge. The insulator has just enough extra anions to take the electrons of the faces' cut bonds. The insulator was melted and quenched between the faces by the learned potential PET-MAD, with every mass set to 25 u, under restraints that keep the channel whole, its back bonds free of anions, the anions apart and the film unpolarised. Then r²SCAN relaxed it for up to about eight steps at one k-point, with the channel's inner planes held, and lined up the two sides by the potentials at their atoms. The insulator's edges are medians over 6 cells of the glass alone, which PET-MAD quenched and r²SCAN relaxed. They are from PBE0 with 1/ε∞ of exact exchange, in one snapshot of PET-MAD's zero-point and 300 K vibrations. The channel's edges are HSE06's at r²SCAN's lattice, with the valence edge raised as spin–orbit coupling raises r²SCAN's. The code is our DFT code, but for the channel's lattice and spin–orbit shift and the glass's ε∞, which are VASP's.", "check_against_measurements": {"summary": "This method failed its check, against internal photoemission from one group on 12 channels and photoemission from seven groups on silicon. Between channels, a change in the insulator's conduction edge over the channel's valence edge was 0.68 eV off (root mean square), where 0.5 was allowed and predicting no change gives 0.70. A change of insulator was 0.69 eV off for electrons, against 0.64, and 0.87 for holes, against 0.92. Without silica, both were about twice as far off as predicting no change. Against internal photoemission, the conduction edges of insulators other than silica lay 0.5 eV too low on silicon, on average, and 0.5 eV too high on germanium. Barriers for holes were 0.7 eV too high on average, and Al₂O₃'s and HfO₂'s on silicon 0.9 to 2.3 eV too high. Nine of the alloy channels weren't compared, SiGe among them. The channel's gap, which the barrier for electrons subtracts, is unchecked, as are the density, the permittivity and the bonds.", "properties": {}}, "caveats": ["The potential feels no long-range field, and it sets where the ions near the interface end up, and so the interface's dipole. Melting eight pairs again in r²SCAN moved their mean barriers by up to 0.7 eV, and the standard errors leave that out.", "A stack has a gap if r²SCAN gives it over 0.3 eV at its one k-point. The others are averaged in, and the mean is unsound if they are the majority.", "By our own rule, a cell is partly crystallised if its cations' strongest Bragg peak is over half a perfect crystal's. Glassy ones have 0.15 to 0.4 of it, and some lie between.", "The hybrid's gaps of these glasses can miss those of real films by about 2 eV either way. Silica's is 9.9 eV against a measured 8.9 (Afanas'ev and Stesmans, 2000)."], "against_photoemission": "This very pair wasn't compared. In the check's TiO₂ on Si, the barrier for holes is 1.13 eV above one group's measured value. This design may miss by another amount.", "this_stack": {"electron_barrier_ev": 0.401, "hole_barrier_ev": 3.271, "r2scan_gap_at_one_k_point_ev": 0.658}, "mean_of_all_stacks": {"electron_barrier_ev": null, "hole_barrier_ev": null, "percent_with_a_gap": 20.0}, "partly_crystallised": false, "strongest_bragg_peak_of_the_cations": 0.191, "mean_atom_of_the_channel_faces": {"bonds_to_insulator_anions": 2.0, "bonds_to_insulator_cations": 0.0, "bonds_along_the_face": 0.0, "share_with_under_four_bonds": 0.0}, "largest_force_left_ev_angstrom": 0.112, "quench_ps": 14.1, "structure_from_learned_potential": {"lattice_angstrom": [[10.88, 0.0, 0.0], [0.0, 10.88, 0.0], [0.0, 0.0, 31.395]], "sites_fractional": [["Si", 0.9707, 0.9759, 0.4261], ["Si", 0.2622, 0.2792, 0.4404], ["Si", 0.9792, 0.4864, 0.4327], ["Si", 0.2683, 0.7816, 0.43], ["Si", 0.4855, 0.9752, 0.4324], ["Si", 0.7791, 0.277, 0.4287], ["Si", 0.473, 0.485, 0.4344], ["Si", 0.765, 0.7674, 0.4295], ["Si", 0.1263, 0.3777, 0.392], ["Si", 0.3723, 0.1305, 0.3959], ["Si", 0.1244, 0.8789, 0.3865], ["Si", 0.3712, 0.6274, 0.3904], ["Si", 0.6228, 0.3811, 0.3918], ["Si", 0.8751, 0.129, 0.3859], ["Si", 0.6233, 0.8737, 0.3871], ["Si", 0.8751, 0.6262, 0.3885], ["Si", 0.0059, 0.2527, 0.3462], ["Si", 0.2532, 0.0081, 0.3474], ["Si", 0.0016, 0.7484, 0.3454], ["Si", 0.2482, 0.5011, 0.3471], ["Si", 0.4992, 0.2495, 0.3491], ["Si", 0.7476, 0.0015, 0.3452], ["Si", 0.4989, 0.7468, 0.3459], ["Si", 0.7476, 0.5014, 0.3466], ["Si", 0.125, 0.125, 0.3032], ["Si", 0.375, 0.375, 0.3032], ["Si", 0.125, 0.625, 0.3032], ["Si", 0.375, 0.875, 0.3032], ["Si", 0.625, 0.125, 0.3032], ["Si", 0.875, 0.375, 0.3032], ["Si", 0.625, 0.625, 0.3032], ["Si", 0.875, 0.875, 0.3032], ["Si", 0.0, 0.0, 0.2599], ["Si", 0.25, 0.25, 0.2599], ["Si", 0.0, 0.5, 0.2599], ["Si", 0.25, 0.75, 0.2599], ["Si", 0.5, 0.0, 0.2599], ["Si", 0.75, 0.25, 0.2599], ["Si", 0.5, 0.5, 0.2599], ["Si", 0.75, 0.75, 0.2599], ["Si", 0.125, 0.375, 0.2166], ["Si", 0.375, 0.125, 0.2166], ["Si", 0.125, 0.875, 0.2166], ["Si", 0.375, 0.625, 0.2166], ["Si", 0.625, 0.375, 0.2166], ["Si", 0.875, 0.125, 0.2166], ["Si", 0.625, 0.875, 0.2166], ["Si", 0.875, 0.625, 0.2166], ["Si", 0.0, 0.25, 0.1733], ["Si", 0.25, 0.0, 0.1733], ["Si", 0.0, 0.75, 0.1733], ["Si", 0.25, 0.5, 0.1733], ["Si", 0.5, 0.25, 0.1733], ["Si", 0.75, 0.0, 0.1733], ["Si", 0.5, 0.75, 0.1733], ["Si", 0.75, 0.5, 0.1733], ["Si", 0.125, 0.125, 0.13], ["Si", 0.375, 0.375, 0.13], ["Si", 0.125, 0.625, 0.13], ["Si", 0.375, 0.875, 0.13], ["Si", 0.625, 0.125, 0.13], ["Si", 0.875, 0.375, 0.13], ["Si", 0.625, 0.625, 0.13], ["Si", 0.875, 0.875, 0.13], ["Si", 0.9999, 0.9988, 0.086], ["Si", 0.2407, 0.2595, 0.0883], ["Si", 0.9969, 0.5029, 0.0844], ["Si", 0.2485, 0.7501, 0.0855], ["Si", 0.4996, 0.999, 0.0867], ["Si", 0.75, 0.2492, 0.0856], ["Si", 0.5015, 0.4972, 0.0882], ["Si", 0.7484, 0.751, 0.0869], ["Si", 0.1219, 0.3804, 0.0399], ["Si", 0.3634, 0.1272, 0.0498], ["Si", 0.1187, 0.8692, 0.041], ["Si", 0.3797, 0.6222, 0.0458], ["Si", 0.6205, 0.372, 0.0432], ["Si", 0.8747, 0.1242, 0.0423], ["Si", 0.623, 0.8723, 0.0429], ["Si", 0.8678, 0.6273, 0.0414], ["Si", 0.0162, 0.2309, 0.9982], ["Si", 0.2236, 0.0256, 0.0054], ["Si", 0.9703, 0.7699, 0.9958], ["Si", 0.28, 0.483, 0.0007], ["Si", 0.468, 0.2618, 0.0053], ["Si", 0.7662, 0.9784, 0.0006], ["Si", 0.5151, 0.7278, 0.0003], ["Si", 0.7178, 0.5208, 0.0006], ["O", 0.9865, 0.1066, 0.8692], ["Ti", 0.2318, 0.6057, 0.5981], ["O", 0.1993, 0.7411, 0.4735], ["Ti", 0.5653, 0.6933, 0.6062], ["O", 0.7463, 0.0697, 0.6509], ["Be", 0.3736, 0.8849, 0.9372], ["O", 0.0746, 0.0729, 0.5512], ["Ti", 0.0085, 0.617, 0.7697], ["O", 0.8594, 0.3213, 0.8533], ["O", 0.4901, 0.1817, 0.9614], ["O", 0.8296, 0.9613, 0.7249], ["Be", 0.9986, 0.7557, 0.5765], ["Ti", 0.3621, 0.7732, 0.6817], ["O", 0.4215, 0.3051, 0.6339], ["Ti", 0.114, 0.6513, 0.5114], ["Ti", 0.8841, 0.1529, 0.8203], ["Be", 0.1129, 0.1177, 0.8941], ["O", 0.9045, 0.5924, 0.8197], ["O", 0.1177, 0.1224, 0.9884], ["Ti", 0.1915, 0.5602, 0.691], ["O", 0.7095, 0.402, 0.6898], ["O", 0.0134, 0.8262, 0.6966], ["Ti", 0.9814, 0.9131, 0.7422], ["O", 0.6701, 0.2783, 0.6152], ["Ti", 0.1543, 0.2214, 0.5433], ["Ti", 0.6241, 0.3368, 0.7458], ["O", 0.8694, 0.8777, 0.9844], ["Ti", 0.6694, 0.0969, 0.5073], ["Be", 0.7039, 0.5226, 0.6629], ["O", 0.2997, 0.8044, 0.8997], ["O", 0.2168, 0.2036, 0.9098], ["O", 0.5959, 0.5639, 0.6344], ["Be", 0.9212, 0.5552, 0.6829], ["O", 0.9179, 0.2623, 0.7804], ["O", 0.168, 0.233, 0.6574], ["O", 0.3921, 0.6544, 0.586], ["O", 0.741, 0.0685, 0.7994], ["O", 0.8783, 0.3802, 0.4451], ["O", 0.6021, 0.9086, 0.7681], ["O", 0.2274, 0.4056, 0.7171], ["Be", 0.878, 0.7429, 0.8243], ["O", 0.195, 0.912, 0.8118], ["Ti", 0.304, 0.6367, 0.9071], ["O", 0.2514, 0.231, 0.7775], ["O", 0.5138, 0.5507, 0.48], ["O", 0.3813, 0.9962, 0.757], ["O", 0.3781, 0.8752, 0.4447], ["O", 0.4763, 0.3674, 0.7193], ["Ti", 0.8742, 0.4157, 0.8063], ["Be", 0.3357, 0.3555, 0.5966], ["O", 0.0419, 0.5013, 0.6621], ["O", 0.4437, 0.4094, 0.5631], ["Ti", 0.6898, 0.0285, 0.7409], ["O", 0.4115, 0.7679, 0.7412], ["Be", 0.3727, 0.5162, 0.8308], ["O", 0.0915, 0.9854, 0.6408], ["O", 0.3098, 0.9341, 0.681], ["O", 0.1599, 0.609, 0.8781], ["Be", 0.4145, 0.0195, 0.7071], ["O", 0.5853, 0.646, 0.5459], ["O", 0.9833, 0.0211, 0.798], ["O", 0.372, 0.3814, 0.449], ["Ti", 0.2269, 0.4018, 0.7792], ["O", 0.2922, 0.2353, 0.5708], ["O", 0.7491, 0.8027, 0.8309], ["O", 0.723, 0.4258, 0.782], ["O", 0.4123, 0.5793, 0.8712], ["Ti", 0.3314, 0.9199, 0.8562], ["O", 0.4845, 0.8013, 0.6456], ["O", 0.7233, 0.2523, 0.9139], ["O", 0.3716, 0.3675, 0.989], ["O", 0.531, 0.0603, 0.608], ["O", 0.533, 0.2568, 0.7915], ["Ti", 0.1855, 0.0632, 0.6761], ["O", 0.6177, 0.6245, 0.985], ["O", 0.151, 0.6456, 0.7363], ["O", 0.0798, 0.6396, 0.5727], ["Be", 0.6189, 0.6424, 0.4983], ["O", 0.3212, 0.3819, 0.8329], ["Ti", 0.0493, 0.9413, 0.8472], ["O", 0.1618, 0.9836, 0.8869], ["O", 0.4443, 0.779, 0.9594], ["O", 0.1238, 0.0319, 0.7311], ["Ti", 0.5306, 0.2237, 0.5933], ["O", 0.2569, 0.565, 0.5297], ["Ti", 0.3598, 0.1375, 0.9218], ["Ti", 0.6476, 0.9227, 0.8276], ["Be", 0.4592, 0.8726, 0.7724], ["Be", 0.8186, 0.7375, 0.6335], ["O", 0.9605, 0.7835, 0.7808], ["Ti", 0.4117, 0.2385, 0.8288], ["Ti", 0.6257, 0.1265, 0.9171], ["O", 0.2386, 0.4517, 0.6193], ["O", 0.9386, 0.7987, 0.6167], ["Ti", 0.8546, 0.3628, 0.9194], ["O", 0.075, 0.4557, 0.7912], ["O", 0.5753, 0.1963, 0.5379], ["O", 0.9654, 0.2793, 0.9523], ["O", 0.6974, 0.0386, 0.9606], ["O", 0.868, 0.8731, 0.4413], ["O", 0.2195, 0.6981, 0.6474], ["O", 0.9281, 0.5095, 0.9019], ["Ti", 0.0611, 0.3427, 0.6337], ["O", 0.1953, 0.2469, 0.485], ["O", 0.2595, 0.5554, 0.9567], ["Ti", 0.4313, 0.549, 0.538], ["O", 0.0288, 0.5494, 0.4771], ["O", 0.3511, 0.1465, 0.6972], ["O", 0.4745, 0.2155, 0.883], ["O", 0.4275, 0.9891, 0.9018], ["O", 0.9148, 0.2811, 0.6519], ["O", 0.7091, 0.7068, 0.4715], ["O", 0.816, 0.6119, 0.6571], ["Ti", 0.3536, 0.3065, 0.6876], ["Ti", 0.9693, 0.9765, 0.5233], ["O", 0.3295, 0.0863, 0.8329], ["O", 0.5572, 0.9978, 0.6966], ["Ti", 0.0102, 0.6492, 0.8967], ["O", 0.36, 0.5962, 0.6975], ["O", 0.561, 0.0067, 0.4755], ["O", 0.0222, 0.0267, 0.4711], ["O", 0.9704, 0.7947, 0.8636], ["O", 0.8067, 0.0168, 0.5289], ["O", 0.4635, 0.8646, 0.8256], ["O", 0.3434, 0.5453, 0.7835], ["O", 0.6944, 0.1965, 0.7224], ["O", 0.0072, 0.8077, 0.5302], ["O", 0.662, 0.0211, 0.8749], ["Ti", 0.6235, 0.966, 0.6428], ["Be", 0.0172, 0.868, 0.65], ["Ti", 0.7573, 0.2467, 0.6639], ["O", 0.697, 0.8072, 0.619], ["Ti", 0.2435, 0.0579, 0.7781], ["O", 0.9133, 0.5527, 0.732], ["O", 0.057, 0.3246, 0.5757], ["O", 0.7722, 0.4493, 0.9601], ["Be", 0.3748, 0.6314, 0.7466], ["O", 0.3036, 0.9941, 0.9631], ["O", 0.7318, 0.2034, 0.4699], ["O", 0.0188, 0.7127, 0.9512]]}, "structure_after_r2scan": {"lattice_angstrom": [[10.88, 0.0, 0.0], [0.0, 10.88, 0.0], [0.0, 0.0, 31.395]], "sites_fractional": [["Si", 0.9735, 0.9776, 0.4261], ["Si", 0.2717, 0.2777, 0.44], ["Si", 0.9817, 0.486, 0.4326], ["Si", 0.2726, 0.7842, 0.4296], ["Si", 0.4908, 0.9734, 0.4318], ["Si", 0.7802, 0.2795, 0.4292], ["Si", 0.4761, 0.4863, 0.4333], ["Si", 0.7701, 0.7686, 0.4301], ["Si", 0.1296, 0.3759, 0.3932], ["Si", 0.378, 0.1301, 0.396], ["Si", 0.1268, 0.8806, 0.3866], ["Si", 0.3723, 0.6281, 0.3902], ["Si", 0.6251, 0.382, 0.3915], ["Si", 0.8754, 0.1303, 0.3868], ["Si", 0.6267, 0.8717, 0.3871], ["Si", 0.8786, 0.6272, 0.389], ["Si", 0.0066, 0.2533, 0.3464], ["Si", 0.2556, 0.0093, 0.3472], ["Si", 0.0033, 0.7496, 0.3454], ["Si", 0.2485, 0.5008, 0.3471], ["Si", 0.501, 0.2505, 0.3486], ["Si", 0.7489, 0.002, 0.3453], ["Si", 0.4999, 0.7475, 0.3456], ["Si", 0.7502, 0.5031, 0.3465], ["Si", 0.125, 0.125, 0.3032], ["Si", 0.375, 0.375, 0.3032], ["Si", 0.125, 0.625, 0.3032], ["Si", 0.375, 0.875, 0.3032], ["Si", 0.625, 0.125, 0.3032], ["Si", 0.875, 0.375, 0.3032], ["Si", 0.625, 0.625, 0.3032], ["Si", 0.875, 0.875, 0.3032], ["Si", 0.0, 0.0, 0.2599], ["Si", 0.25, 0.25, 0.2599], ["Si", 0.0, 0.5, 0.2599], ["Si", 0.25, 0.75, 0.2599], ["Si", 0.5, 0.0, 0.2599], ["Si", 0.75, 0.25, 0.2599], ["Si", 0.5, 0.5, 0.2599], ["Si", 0.75, 0.75, 0.2599], ["Si", 0.125, 0.375, 0.2166], ["Si", 0.375, 0.125, 0.2166], ["Si", 0.125, 0.875, 0.2166], ["Si", 0.375, 0.625, 0.2166], ["Si", 0.625, 0.375, 0.2166], ["Si", 0.875, 0.125, 0.2166], ["Si", 0.625, 0.875, 0.2166], ["Si", 0.875, 0.625, 0.2166], ["Si", 0.0, 0.25, 0.1733], ["Si", 0.25, 0.0, 0.1733], ["Si", 0.0, 0.75, 0.1733], ["Si", 0.25, 0.5, 0.1733], ["Si", 0.5, 0.25, 0.1733], ["Si", 0.75, 0.0, 0.1733], ["Si", 0.5, 0.75, 0.1733], ["Si", 0.75, 0.5, 0.1733], ["Si", 0.125, 0.125, 0.13], ["Si", 0.375, 0.375, 0.13], ["Si", 0.125, 0.625, 0.13], ["Si", 0.375, 0.875, 0.13], ["Si", 0.625, 0.125, 0.13], ["Si", 0.875, 0.375, 0.13], ["Si", 0.625, 0.625, 0.13], ["Si", 0.875, 0.875, 0.13], ["Si", 0.0011, 0.9983, 0.0862], ["Si", 0.2432, 0.2569, 0.0881], ["Si", 0.9984, 0.5012, 0.0848], ["Si", 0.2499, 0.7488, 0.0861], ["Si", 0.501, 0.9973, 0.0868], ["Si", 0.7519, 0.2475, 0.0859], ["Si", 0.5035, 0.495, 0.0884], ["Si", 0.7486, 0.75, 0.0868], ["Si", 0.1235, 0.3784, 0.0401], ["Si", 0.366, 0.1242, 0.0493], ["Si", 0.1213, 0.868, 0.0414], ["Si", 0.3804, 0.6205, 0.0468], ["Si", 0.6229, 0.3685, 0.0432], ["Si", 0.8755, 0.1224, 0.0422], ["Si", 0.6227, 0.871, 0.0423], ["Si", 0.8695, 0.625, 0.0418], ["Si", 0.0196, 0.2273, 0.9992], ["Si", 0.2262, 0.023, 0.0051], ["Si", 0.9721, 0.7687, 0.9978], ["Si", 0.2836, 0.4798, 0.0023], ["Si", 0.4705, 0.2587, 0.0053], ["Si", 0.7685, 0.9756, 0.0011], ["Si", 0.5158, 0.7226, 0.0011], ["Si", 0.72, 0.5183, 0.0014], ["O", 0.9956, 0.0953, 0.8691], ["Ti", 0.2405, 0.5984, 0.5959], ["O", 0.2018, 0.743, 0.4732], ["Ti", 0.5751, 0.6793, 0.6053], ["O", 0.7581, 0.0515, 0.6503], ["Be", 0.3774, 0.8794, 0.937], ["O", 0.095, 0.0619, 0.5513], ["Ti", 0.0201, 0.6056, 0.7682], ["O", 0.8703, 0.3125, 0.8527], ["O", 0.4939, 0.1807, 0.9605], ["O", 0.8464, 0.9501, 0.7251], ["Be", 0.0064, 0.7533, 0.5763], ["Ti", 0.3739, 0.7622, 0.6814], ["O", 0.4341, 0.3032, 0.6338], ["Ti", 0.1168, 0.6535, 0.5105], ["Ti", 0.8967, 0.1432, 0.8201], ["Be", 0.1223, 0.1107, 0.8933], ["O", 0.915, 0.5814, 0.8172], ["O", 0.1204, 0.1194, 0.9878], ["Ti", 0.2044, 0.5506, 0.6896], ["O", 0.7237, 0.3873, 0.6873], ["O", 0.0302, 0.8151, 0.697], ["Ti", 0.9984, 0.9027, 0.7423], ["O", 0.6677, 0.2531, 0.6152], ["Ti", 0.1823, 0.205, 0.5434], ["Ti", 0.6401, 0.3236, 0.7441], ["O", 0.8719, 0.8753, 0.9845], ["Ti", 0.6792, 0.0931, 0.5063], ["Be", 0.7166, 0.507, 0.6601], ["O", 0.3077, 0.7978, 0.8981], ["O", 0.2239, 0.1986, 0.9091], ["O", 0.6063, 0.5485, 0.6331], ["Be", 0.9333, 0.538, 0.6812], ["O", 0.9335, 0.2521, 0.7801], ["O", 0.1781, 0.2236, 0.6577], ["O", 0.4018, 0.6501, 0.5861], ["O", 0.7557, 0.059, 0.7983], ["O", 0.8793, 0.3823, 0.4461], ["O", 0.6183, 0.8969, 0.7679], ["O", 0.243, 0.3963, 0.7162], ["Be", 0.8944, 0.7317, 0.8239], ["O", 0.2087, 0.9038, 0.8109], ["Ti", 0.3168, 0.6303, 0.9089], ["O", 0.2677, 0.2228, 0.7762], ["O", 0.5208, 0.5538, 0.4785], ["O", 0.3975, 0.987, 0.7564], ["O", 0.3821, 0.8763, 0.446], ["O", 0.4905, 0.3584, 0.7196], ["Ti", 0.8879, 0.4042, 0.8056], ["Be", 0.3512, 0.3517, 0.5954], ["O", 0.0555, 0.4854, 0.6617], ["O", 0.4449, 0.4105, 0.5606], ["Ti", 0.7051, 0.0166, 0.7401], ["O", 0.4255, 0.758, 0.7411], ["Be", 0.3854, 0.5082, 0.8313], ["O", 0.1049, 0.975, 0.6408], ["O", 0.3228, 0.924, 0.6808], ["O", 0.1712, 0.6014, 0.8807], ["Be", 0.428, 0.0085, 0.7063], ["O", 0.595, 0.6404, 0.5456], ["O", 0.9972, 0.0122, 0.7975], ["O", 0.377, 0.3837, 0.4505], ["Ti", 0.2431, 0.394, 0.7782], ["O", 0.3236, 0.2163, 0.5724], ["O", 0.7671, 0.7962, 0.831], ["O", 0.7367, 0.4126, 0.7804], ["O", 0.4224, 0.5702, 0.8722], ["Ti", 0.3448, 0.9104, 0.8557], ["O", 0.4976, 0.7884, 0.6464], ["O", 0.7295, 0.2492, 0.9131], ["O", 0.3751, 0.3655, 0.9896], ["O", 0.5322, 0.0354, 0.6092], ["O", 0.5503, 0.2416, 0.79], ["Ti", 0.1999, 0.0538, 0.6754], ["O", 0.619, 0.6206, 0.9856], ["O", 0.1646, 0.6331, 0.7356], ["O", 0.0871, 0.6375, 0.5729], ["Be", 0.6271, 0.6403, 0.4976], ["O", 0.3376, 0.3725, 0.832], ["Ti", 0.0621, 0.9318, 0.8464], ["O", 0.1752, 0.979, 0.8854], ["O", 0.443, 0.7697, 0.9593], ["O", 0.1393, 0.0233, 0.7306], ["Ti", 0.5241, 0.1952, 0.5929], ["O", 0.2635, 0.5696, 0.5298], ["Ti", 0.3654, 0.13, 0.9215], ["Ti", 0.6627, 0.9139, 0.8274], ["Be", 0.475, 0.8635, 0.7719], ["Be", 0.8311, 0.7232, 0.633], ["O", 0.9782, 0.7733, 0.7809], ["Ti", 0.4275, 0.2288, 0.8274], ["Ti", 0.6331, 0.122, 0.9161], ["O", 0.2498, 0.4443, 0.6171], ["O", 0.949, 0.7905, 0.6179], ["Ti", 0.8592, 0.3619, 0.9203], ["O", 0.0902, 0.4461, 0.7907], ["O", 0.5767, 0.1795, 0.5391], ["O", 0.9683, 0.2781, 0.9532], ["O", 0.7007, 0.0355, 0.9604], ["O", 0.8709, 0.8767, 0.4426], ["O", 0.2316, 0.6874, 0.6472], ["O", 0.9353, 0.507, 0.9012], ["Ti", 0.0737, 0.3297, 0.6313], ["O", 0.2133, 0.2382, 0.486], ["O", 0.2645, 0.5529, 0.9581], ["Ti", 0.4368, 0.5495, 0.5357], ["O", 0.0312, 0.5491, 0.4776], ["O", 0.3671, 0.1368, 0.6956], ["O", 0.4843, 0.2048, 0.8819], ["O", 0.4368, 0.9806, 0.9023], ["O", 0.9227, 0.2703, 0.6451], ["O", 0.7185, 0.7097, 0.4732], ["O", 0.8296, 0.5952, 0.6549], ["Ti", 0.369, 0.2984, 0.687], ["Ti", 0.9803, 0.9761, 0.5227], ["O", 0.3427, 0.078, 0.8319], ["O", 0.5703, 0.9837, 0.6965], ["Ti", 0.0226, 0.6443, 0.8997], ["O", 0.3734, 0.5859, 0.6973], ["O", 0.5725, 0.0028, 0.4744], ["O", 0.0303, 0.0274, 0.4709], ["O", 0.9863, 0.7832, 0.8633], ["O", 0.8186, 0.0198, 0.5294], ["O", 0.478, 0.8574, 0.8253], ["O", 0.3572, 0.5378, 0.7837], ["O", 0.7089, 0.1831, 0.7202], ["O", 0.0129, 0.8061, 0.5305], ["O", 0.672, 0.0164, 0.8735], ["Ti", 0.6355, 0.9476, 0.643], ["Be", 0.0301, 0.8581, 0.6505], ["Ti", 0.7658, 0.2322, 0.6604], ["O", 0.7084, 0.7905, 0.6197], ["Ti", 0.2598, 0.0494, 0.7776], ["O", 0.9262, 0.5409, 0.7303], ["O", 0.0849, 0.3115, 0.5734], ["O", 0.7756, 0.4494, 0.96], ["Be", 0.3888, 0.6216, 0.7462], ["O", 0.3058, 0.989, 0.9624], ["O", 0.7333, 0.2111, 0.472], ["O", 0.0257, 0.7105, 0.9535]]}, "definitions": "The barrier for holes is the channel's valence edge less the insulator's, and that for electrons is the insulator's conduction edge less the channel's. By our own rule, the glass's valence edge passes over one filled level for every 20 anions, which in oxides usually puts it 0.2 to 0.7 eV under the highest, and with nitrogen can put it further. Its conduction edge passes over up to as many empty levels that are spread over fewer than ten atoms.", "notes_on_the_results": {"why_null": "Most of this design's stacks have no gap, so charge can cross their interfaces and pin the line-up. The mean barriers are left null, as are those of each stack with no gap."}, "run_times": ["r²SCAN and HSE06 on the channel's crystal in our DFT code (8 atoms): 26 s on 16 vCPUs (Intel Xeon).", "melt, quench and vibrations of the glass with PET-MAD, 6 runs (108 atoms): 2,177 to 2,855 s each on 4 vCPUs (AMD EPYC).", "r²SCAN relaxation of the glass in our DFT code, 6 runs (108 atoms): 207 to 494 s each on 16 vCPUs (Intel Xeon).", "levels of the glass in our DFT code, once with HSE06 and twice with dielectric-dependent PBE0, 6 runs (108 atoms): 280 to 681 s each on 16 vCPUs (AMD EPYC, Intel Xeon).", "melt and quench of the insulator on the channel with PET-MAD, 10 runs (228 atoms): 713 to 1,749 s each on 16 vCPUs (AMD EPYC, Intel Xeon).", "r²SCAN relaxation of the stack in our DFT code, 10 runs (228 atoms): 120 to 302 s each on 16 vCPUs (AMD EPYC, Intel Xeon)."]}